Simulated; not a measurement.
{"formula": "Ca0.625Sr0.375V4O9", "space_group": "P4/n", "property": "random alloy", "of": {"alloy": "Ca1-xSrxV4O9", "x": 0.375}, "method": {"name": "r²SCAN+U (U = 1 eV on V) on a special quasirandom cell of 112 atoms, at 0 K and without the entropy of mixing; the gap is HSE06's without spin–orbit coupling, from that cell's highest filled level to its lowest empty one", "program": "The DFT code, and icet 4.0 for the arrangement", "known_error": "In our tests on seven magnetic oxides of Ti or V, HSE06's gap was 0.9 to 2.2 eV wider than the measured one."}, "notes": ["The gap is that of one small arrangement, whose outermost levels may lie on a few atoms, so it can differ in a larger cell.", "In our tests two codes' mixing energies differed by up to 1.3 meV per atom, which here would be 0.08 eV in the interaction parameter.", "HSE06 can hold up the moments of an open d shell, and open a false gap in a compound that is really a metal, or make a real gap far too wide.", "r²SCAN+U can choose the wrong magnetic order for an end member, or give one to a crystal that really has none.", "The cell holds only 3 Sr atoms, so it is a rough stand-in for a random alloy.", "The distances are means over each shared site's 8 nearest atoms.", "The formation energy is relative to fcc Ca, fcc Sr (ferromagnetic in r²SCAN, unlike the real metal; the moments lower that metal by about 8 meV per Sr atom), V's fitted energy and O₂'s fitted energy."], "caution": "Some of these results are doubtful; see the notes after them.", "values": {"band_gap_eV": 3.98, "mixing_energy_meV_per_atom": 1.7, "interaction_parameter_eV_per_shared_site": 0.103, "formation_energy_eV_per_atom": -2.654, "net_spin_moment_μB_per_atom": 0.0, "mean_sizes_of_spin_moments_in_atomic_spheres_μB": {"V": 0.7}, "density_g_per_cm3": 3.81, "volume_Å3_per_atom": 12.62, "volume_above_vegards_law_percent": -0.6, "mean_nearest_neighbour_distances_Å": {"Ca–O": 2.45, "Sr–O": 2.55}}, "structure": {"origin_choice": 2, "cell": {"a": 8.329, "c": 5.093}, "sites": [[{"Ca": 0.625, "Sr": 0.375}, "2c", 0.25, 0.25, 0.3432], ["V", "8g", 0.0372, 0.6587, 0.1276], ["O", "2a", 0.25, 0.75, 0], ["O", "8g", -0.0031, 0.3243, 0.5628], ["O", "8g", 0.0428, 0.1429, 0.0317]], "relaxed_in": "r²SCAN+U", "starting_structure": "one between the relaxed CaV4O9 and SrV4O9, both begun in the structure of CaV4O9, which is a measured one from the Crystallography Open Database"}, "ground_state": {"method": "r²SCAN+U", "program": "dft", "energy_above_hull_meV_per_atom": 13}, "notes_on_the_results": {"notes": ["Among measured and predicted phases the hull is of CaV2O5 (Pmmn), VO2 (P2_1/c), Sr2V3O9 (Cc) and V5O9 (P1), and lies 11 meV per atom below the end members in this structure, from which the mixing energy is taken.", "The cell's spins were started in the antiferromagnetic order that was found for CaV4O9, with its ions' orbitals filled as in the end members. No other start was tried, so a lower state may exist, and a real alloy's spins may be disordered. The mixing energy is taken from each end member's own lowest state, which for SrV4O9 is antiferromagnetic.", "A U can give moments to a compound with one d electron that really has none, as it does the metal SrVO₃, and VO₂, whose ions really pair. An end member here has similarly small moments, so the alloy's values may share that doubt.", "The structure is the supercell's average, in CaV4O9's symmetry, and the atoms lie up to 0.11 Å from its sites. A learned potential took the relaxation's first steps, and DFT finished it."]}, "run_times": {"this_property": ["The learned potential PET-OMat, first guess at the structure, which DFT may not use, 2 runs (28 atoms): 14 to 18 s each on 4 vCPUs.", "r²SCAN+U single point, 15 runs: from 8 s (28 atoms, 24 k-points, light settings) to 93 s (28 atoms, 128 k-points, spin-polarised) on 4 vCPUs, summing to 6.7 min.", "r²SCAN+U single point, 23 runs (spin-polarised): from 10 s (28 atoms, 24 k-points, light settings) to 74 s (28 atoms, 128 k-points) on 16 vCPUs (AMD EPYC), summing to 7.0 min.", "r²SCAN+U search for the lowest filling of the orbitals, 5 runs (spin-polarised, light settings): from 29 s to 86 s (both of those: 28 atoms, 8 k-points) on 4 vCPUs (Intel Xeon), summing to 4.3 min.", "r²SCAN+U relaxation, 3 runs (spin-polarised): from 16 s (28 atoms, 24 k-points, 7 steps) to 34 s (28 atoms, 24 k-points, 5 steps) on 16 vCPUs (AMD EPYC), summing to 71 s.", "r²SCAN+U single point with band energies (56 atoms, 64 k-points, bands at 29 k-points, spin-polarised): 5 s on one H100 GPU.", "r²SCAN+U single point with band energies (56 atoms, 64 k-points, bands at 11 k-points, spin-polarised): 1.8 min on 4 vCPUs (Intel Xeon 6975P-C).", "r²SCAN+U single point, 11 runs (28 atoms): from 12 s (24 k-points, light settings) to 33 s (24 k-points, spin-polarised, light settings) on 4 vCPUs (Intel Xeon), summing to 4.7 min.", "r²SCAN+U single point, 30 runs (spin-polarised): from 9 s (28 atoms, 24 k-points, light settings) to 12 min (112 atoms, 36 k-points) on 16 vCPUs (Intel Xeon), summing to 21 min.", "r²SCAN+U relaxation, 5 runs (spin-polarised): from 16 s (28 atoms, 16 k-points, 6 steps) to 2.8 min (112 atoms, 8 k-points, 5 steps) on 16 vCPUs (Intel Xeon), summing to 4.0 min.", "r²SCAN+U single point with band energies, 4 runs (spin-polarised): from 57 s (28 atoms, 128 k-points, bands at 48 k-points) to 23 min (112 atoms, 36 k-points, bands at 49 k-points) on 16 vCPUs (Intel Xeon), summing to 40 min.", "The learned potential PET-OMat, relaxations of the shaken end members, with the choice of their supercell (112 atoms): 40 s on 4 vCPUs (Intel Xeon).", "icet and the learned potential PET-OMat, search for a special quasirandom structure, and its relaxation to start DFT from (112 atoms): 41 s on 4 vCPUs (Intel Xeon).", "HSE06 single point with band energies (112 atoms, 4 k-points, bands at 1 k-point, spin-polarised): 2.2 min on 32 vCPUs (Intel Xeon).", "Together these used 22 vCPU-hours and 5 s of an H100.", "Its runs, timed or not, include those on its pure end members."]}}